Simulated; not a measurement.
{"film": "hydrogenated amorphous silicon nitride (SiN:H) with 20% H", "guest": "Mn", "method": "Plane-wave PAW DFT in our DFT code, at Γ, in fixed periodic cells with one added atom of the guest. Many starts were proposed by a learned potential, and r²SCAN found every structure here, with a cutoff of 330 eV, coarse grids and a held total spin. Energies are single points at those structures, with a free spin and the program's search for lower electronic states, in r²SCAN, r²SCAN+rVV10 and PBEsol at 570 eV, and in HSE06 and DD-PBE0 at 510 eV. (The cutoffs are smooth, and the program's warnings quote their upper ends, 10% higher.) Another method may prefer another site, spin or path than r²SCAN's. DD-PBE0 is PBE0 with 1/ε∞ of exact exchange, here 0.28. A full shell with a wide gap was tested for a magnetic state only in r²SCAN. There is no spin–orbit coupling, and no thermal or zero-point term. A cell's highest filled and lowest empty Kohn–Sham levels are given where they lie at the guest, shifted for its images, which can put them outside the gap.", "cells": "The film is modelled by 5 periodic cells, with no surface, which were chosen from 12 for a low energy and a wide gap. Each was built from chosen groups, with no dangling bond, by Wooten, Winer and Weaire's bond switching on our own rough springs, at a chosen 2.5 g/cm³, so its chemistry is assumed, and a deposited film has more defects. The learned potential PET-MAD-S 1.6 then relaxed each, with or without a brief anneal, and kept whichever of 40 or more local disturbances lowered it, and r²SCAN+rVV10 relaxed it to zero stress. This record uses 4 of them. Once relaxed, the fourth has one twofold N.", "check_against_measurements": "We found no measured energy of solution or charge level to check these against. Ten ions' bonds in silica, two silicate glasses and As₂Se₃ were a mean of 3.7% from those in X-ray absorption, and mostly too long, which missed our mark of 3%. The measured ions have compensating charges nearby, which these lack, and six are in a glass of another composition.", "known_errors": "Cells scatter by a median 0.14 eV, and in 10 trials another seed's first search moved the stablest energy by a mean of 0.15 eV (each about 6% of a typical one), and at worst by 0.65 eV. In cells four times as large, 9 energies at charge +1 moved by a mean of 0.02 eV (about 1%), 16 at +2 by 0.10 eV (2%), and 10 at higher charges by 0.25 eV (5%), and at worst by 0.53 eV. About a tenth of charged sites have a potential that is centred away from the guest, and can be further off. VASP's r²SCAN, at the same structures, differed from 21 energies of solution by a mean of 0.04 eV (1.5%). A search twice as hard found a site over 0.1 eV lower for 16 of 81 charges, and ended that much higher for 3. Real films have rarer and deeper sites, and other defects, than a few small cells do, and their density may differ.", "film_alone": {"atoms_in_a_cell": {"Si": 44, "N": 62, "H": 26}, "density_g_per_cm3": 2.55, "r²SCAN_permittivity_at_Γ_as_a_median_of_three_cells": {"static": 6.71, "optical": 3.53}, "gap_at_Γ_eV": {"r²SCAN": 4.3, "r²SCAN+rVV10": 4.19, "PBEsol": 3.71, "HSE06": 5.17, "DD-PBE0": 6.19}, "flaws_summed_over_these_cells": {"N with 4 bonds": 1, "N with 2 bonds": 1}}, "definitions": "An energy of solution is that of moving one atom from its own crystal (Mn started in its antiferromagnetic tetragonal (γ) form, which in r²SCAN and r²SCAN+rVV10 slides to bcc, relaxed in each semilocal method on a dense mesh), or from the vacuum, to the lowest site found in a cell. Any electrons go to or from the middle of that method's gap. A real contact sets another Fermi level, and each eV higher adds the charge × 1 eV, so a negative energy needn't mean that the metal dissolves. A charge is the whole cell's, and needn't be the guest's oxidation state. Its images are corrected by Kumagai and Oba's scheme. Charges from 0 to +4 were tried. A learned potential relaxed over 100 starts in a cell, in its voids and its bonds, and at each charge r²SCAN relaxed the lowest few and some others. In cell 1 r²SCAN also started from low sites found there for Fe. The guest replaces no atom, so a slow reaction with the film could end lower. A charge has values only if r²SCAN leaves no loose electron, hole or spin in the film in at least half of the cells, though the film's own bonds may take up or give a pair of electrons. A level under 0 or over the gap lies in a band. Two of the film's atoms count as bonded up to 0.33 Å over their covalent radii's sum, unless both are Si, Ge, B or P and they share two or more N, O or C neighbours. A bond is listed as broken or made only if their distance also changes by over 0.5 Å, and a metal's contacts with metals, Si or Ge aren't listed.", "stablest_charge_at_mid-gap": {"r²SCAN": "0", "r²SCAN+rVV10": "0", "PBEsol": "0", "HSE06": "0", "DD-PBE0": "0"}, "its_mean_energy_of_solution_eV": {"from_its_crystal": {"r²SCAN+rVV10": 0.04, "PBEsol": 1.25}, "from_the_free_atom": {"r²SCAN": -3.07, "r²SCAN+rVV10": -3.42, "PBEsol": -3.3, "HSE06": -2.48, "DD-PBE0": -2.49}}, "references'_moments_μB": {"the_free_atom": 5.0, "an_atom_of_its_crystal": {"r²SCAN": 3.7, "r²SCAN+rVV10": 3.7, "PBEsol": 0.9}}, "mean_charge_levels_over_the_valence_edge_eV": {"r²SCAN": {"+3/+2": -0.54, "+2/0": 1.35}, "r²SCAN+rVV10": {"+3/+2": -0.54, "+2/0": 1.34}, "PBEsol": {"+3/+2": -0.27, "+2/0": 1.21}, "HSE06": {"+3/+2": -0.32, "+2/0": 2.07}, "DD-PBE0": {"+3/+2": 0.11, "+2/0": 2.62}}, "methods_agree_on": {"the_stablest_charge": true, "the_sign_from_its_crystal": true, "the_sign_from_the_free_atom": true}, "by_charge": {"0": {"mean_from_its_crystal_eV": {"r²SCAN+rVV10": 0.04, "PBEsol": 1.25}, "mean_from_the_free_atom_eV": {"r²SCAN": -3.07, "r²SCAN+rVV10": -3.42, "PBEsol": -3.3, "HSE06": -2.48, "DD-PBE0": -2.49}, "r²SCAN_lowest_sites": {"cell 1": {"from_its_crystal_eV": -0.2, "film's_bonds_changed": {"broken": {"Si–N": 1, "N–H": 1}, "made": {"Si–H": 1}}, "neighbours_Å": "N 1.96, N 2.19, N 2.27, N 2.50", "guest's_Bader_charge_e": 1.37, "cell's_moment_μB": 5.0, "guest's_Hirshfeld_moment_μB": 4.49, "highest_filled_level": {"over_the_film's_valence_edge_eV": 0.29, "share_on_the_guest": 0.4}, "lowest_empty_level": {"over_the_film's_valence_edge_eV": 3.54, "share_on_the_guest": 0.81}, "atoms_within_3.6_Å_of_the_guest_xyz": "N -1.56 0.88 -0.79; N 0.33 -2.09 0.57; N 0.53 1.87 1.16; N -0.96 -0.44 2.27; Si 0.46 -1.53 2.24; N 2.42 -1.22 -0.95; Si 1.31 2.68 -0.25; N 0.37 2.45 -1.71; Si -1.31 2.49 -1.18; N 1.81 -0.49 2.42; Si 1.48 -2.60 -0.65; Si 1.54 1.23 2.50; H 2.37 -1.01 -1.95; N 2.71 1.76 -0.59; Si -2.54 -1.18 1.77; Si -3.21 0.58 -0.61; H 0.64 -2.80 -1.85; N -3.30 -1.01 0.18; Si -1.02 -3.26 0.57; H -1.65 -2.97 -0.72; H -0.89 -1.28 -3.11; Si -0.87 2.98 1.67"}, "cell 2": {"film's_bonds_changed": {"broken": {"N–H": 1}}, "neighbours_Å": "H 1.72, N 2.02, N 2.34, N 2.38", "guest's_Bader_charge_e": 1.29, "cell's_moment_μB": 5.0, "guest's_Hirshfeld_moment_μB": 4.5, "highest_filled_level": {"over_the_film's_valence_edge_eV": 1.33, "share_on_the_guest": 0.42}, "lowest_empty_level": {"over_the_film's_valence_edge_eV": 3.89, "share_on_the_guest": 0.6}, "atoms_within_3.6_Å_of_the_guest_xyz": "H -0.98 -0.69 -1.24; N -0.84 1.29 1.30; N 1.42 1.84 -0.31; N 1.20 -2.03 -0.32; H 0.93 -2.09 -1.30; H -1.46 0.49 -2.22; N 0.97 -0.13 2.58; H -2.43 -1.43 -0.15; N -0.84 -2.23 1.68; Si 0.20 1.46 2.61; H -2.03 0.20 2.24; H 1.14 0.84 -2.74; Si 0.05 -3.10 0.45; Si 1.32 2.12 -2.03; Si -1.68 2.69 0.91; Si 2.92 -1.65 -0.25; Si 3.12 1.31 0.13; N 3.30 -0.09 -0.81; Si 0.25 -1.69 2.96; Si 1.00 3.26 0.65; N -2.28 2.58 -0.68; N -1.65 1.26 -2.87"}, "cell 3": {"from_its_crystal_eV": -0.6, "film's_bonds_changed": {"broken": {"Si–N": 2, "N–H": 2}, "made": {"Si–N": 2, "Si–H": 1, "N–H": 1}}, "neighbours_Å": "H 1.95, N 1.98, N 2.34, N 2.41, N 2.53", "guest's_Bader_charge_e": 1.36, "cell's_moment_μB": 5.0, "guest's_Hirshfeld_moment_μB": 4.49, "lowest_empty_level": {"over_the_film's_valence_edge_eV": 3.22, "share_on_the_guest": 0.73}, "atoms_within_3.6_Å_of_the_guest_xyz": "H 1.19 0.43 -1.48; N -1.25 1.52 -0.19; N -1.48 -0.53 -1.73; N -0.04 -0.05 2.41; H -1.64 0.48 -1.76; N -2.28 -0.54 0.94; H 0.36 -2.50 -0.42; H 2.59 0.74 0.62; Si -2.50 1.12 0.90; Si -2.57 -1.24 -0.59; Si -1.44 -1.07 2.32; Si 1.54 -0.45 -2.68; H 1.46 -1.84 -2.29; N -1.04 -2.64 1.99; Si 3.35 -0.54 0.74; N 2.46 -1.44 1.98; Si -1.61 3.01 -0.83; N -2.08 -2.81 -0.42; Si -0.65 1.47 3.15; Si 1.41 -0.79 3.20"}, "cell 4": {"film's_bonds_changed": {"broken": {"N–H": 1}, "made": {"Si–H": 1}}, "neighbours_Å": "H 1.79, N 1.97, N 1.99", "guest's_Bader_charge_e": 1.31, "cell's_moment_μB": 5.0, "guest's_Hirshfeld_moment_μB": 4.5, "highest_filled_level": {"over_the_film's_valence_edge_eV": 0.83, "share_on_the_guest": 0.36}, "lowest_empty_level": {"over_the_film's_valence_edge_eV": 3.5, "share_on_the_guest": 0.74}, "atoms_within_3.6_Å_of_the_guest_xyz": "H -0.83 -0.75 -1.39; N 1.12 -1.62 -0.04; N -0.10 1.97 -0.23; H -1.76 1.11 -1.94; Si 1.44 2.52 -0.75; Si -0.41 -0.54 -2.92; N 1.21 0.17 -2.75; N 2.68 1.42 0.00; Si 2.46 -1.65 1.03; Si 1.02 -2.75 -1.31; Si -1.46 2.87 0.25; N 2.42 -0.39 2.18; Si 2.60 1.27 1.74; N -1.68 0.70 -2.87; H 1.50 2.07 2.29; N -3.39 0.40 0.58"}}}, "+1": {"mean_from_its_crystal_eV": {"r²SCAN": 1.34, "r²SCAN+rVV10": 1.19, "PBEsol": 2.06}, "mean_from_the_free_atom_eV": {"r²SCAN": -1.88, "r²SCAN+rVV10": -2.27, "PBEsol": -2.49, "HSE06": -1.26, "DD-PBE0": -1.26}, "r²SCAN_lowest_sites": {"cell 1": {"from_its_crystal_eV": 1.64, "charge_correction_in_that_eV": 0.26, "film's_bonds_changed": {"broken": {"N–H": 1}}, "neighbours_Å": "H 1.59, N 1.88, N 2.02, N 2.28, N 2.46, N 2.65", "guest's_Bader_charge_e": 1.45, "cell's_moment_μB": 4.0, "guest's_Hirshfeld_moment_μB": 3.64, "highest_filled_level": {"over_the_film's_valence_edge_eV": -0.39, "share_on_the_guest": 0.28}, "lowest_empty_level": {"over_the_film's_valence_edge_eV": 2.21, "share_on_the_guest": 0.4}, "atoms_within_3.6_Å_of_the_guest_xyz": "H -0.51 -1.47 0.36; N 1.53 -0.48 0.99; N -1.85 0.15 -0.81; N -0.14 2.13 0.80; N 1.09 1.68 -1.42; H 1.88 1.62 -0.74; N 1.67 -0.98 -1.80; N -1.78 -0.13 2.06; Si 2.54 -1.17 -0.19; Si -2.62 -0.84 0.57; H -1.01 -2.43 -1.08; Si -1.65 1.66 1.71; Si 0.21 3.00 -0.69; N -0.94 -2.15 -2.05; Si 1.60 -0.21 2.68; Si -1.93 -0.81 -2.33; Si -2.37 1.84 -0.98; Si 1.75 0.57 -2.61; Si 1.33 2.45 1.78; N 0.88 1.32 3.00; Si 0.67 -2.23 -2.56"}, "cell 2": {"from_its_crystal_eV": 1.51, "charge_correction_in_that_eV": 0.26, "film's_bonds_changed": {"broken": {"N–H": 1}}, "neighbours_Å": "H 1.60, N 1.90, N 2.16, N 2.21, N 2.35", "guest's_Bader_charge_e": 1.47, "cell's_moment_μB": 4.0, "guest's_Hirshfeld_moment_μB": 3.75, "highest_filled_level": {"over_the_film's_valence_edge_eV": -0.28, "share_on_the_guest": 0.23}, "lowest_empty_level": {"over_the_film's_valence_edge_eV": 1.84, "share_on_the_guest": 0.43}, "atoms_within_3.6_Å_of_the_guest_xyz": "H -1.11 -0.25 -1.12; N -1.00 1.34 0.91; N 0.96 -1.81 -0.70; N 0.78 -0.08 2.07; N 1.25 1.87 -0.68; H 0.70 -1.86 -1.69; N -1.02 -2.16 1.27; Si 0.04 1.55 2.25; H -2.21 0.23 1.85; Si -0.14 -3.03 0.04; H -2.75 -1.25 -0.44; Si 0.07 -1.67 2.57; H -1.76 0.56 -2.55; Si 2.75 -1.57 -0.67; Si 2.97 1.38 -0.27; Si 2.56 -0.23 2.12; Si -1.86 2.75 0.49; H 0.96 0.85 -3.10; N 3.17 -0.02 -1.21; Si 1.13 2.14 -2.41; Si 0.84 3.31 0.25; N 3.07 -1.41 0.99; N 1.19 2.84 1.87"}, "cell 3": {"from_its_crystal_eV": 0.97, "charge_correction_in_that_eV": 0.27, "film's_bonds_changed": {"broken": {"Si–N": 2, "N–H": 2}, "made": {"Si–N": 2, "Si–H": 1, "N–H": 1}}, "neighbours_Å": "H 1.94, N 1.99, N 2.38, N 2.38, N 2.52", "guest's_Bader_charge_e": 1.37, "cell's_moment_μB": 6.0, "guest's_Hirshfeld_moment_μB": 4.5, "atoms_within_3.6_Å_of_the_guest_xyz": "H 1.16 0.40 -1.50; N -1.29 1.49 -0.24; N -1.51 -0.59 -1.75; N -0.05 -0.08 2.38; H -1.66 0.42 -1.73; N -2.28 -0.61 0.90; H 0.37 -2.48 -0.43; H 2.55 0.71 0.59; Si -2.53 1.07 0.86; Si -1.46 -1.10 2.31; Si -2.61 -1.31 -0.63; Si 1.52 -0.48 -2.71; H 1.45 -1.87 -2.32; Si 3.32 -0.57 0.72; N 2.43 -1.47 1.95; N -1.05 -2.67 2.00; Si -0.66 1.45 3.13; Si -1.65 2.99 -0.84; Si 1.39 -0.81 3.19; N -2.07 -2.90 -0.39"}, "cell 4": {"from_its_crystal_eV": 1.25, "charge_correction_in_that_eV": 0.26, "film's_bonds_changed": {"broken": {"N–H": 1}}, "neighbours_Å": "H 1.57, N 1.90, N 1.91, N 2.52", "guest's_Bader_charge_e": 1.4, "cell's_moment_μB": 4.0, "guest's_Hirshfeld_moment_μB": 3.77, "lowest_empty_level": {"over_the_film's_valence_edge_eV": 1.98, "share_on_the_guest": 0.77}, "atoms_within_3.6_Å_of_the_guest_xyz": "H -1.48 -0.49 0.21; N 0.77 -1.74 -0.02; N -0.45 1.84 -0.18; N 2.22 1.19 0.07; Si 1.08 2.43 -0.70; N 0.82 0.01 -2.67; H -2.39 -0.01 -1.55; Si 2.09 -1.84 1.11; Si 2.21 1.10 1.83; N 2.05 -0.57 2.23; Si 0.63 -2.91 -1.24; Si -0.71 -0.77 -3.05; H 1.10 1.89 2.38; Si -1.86 2.67 0.31; N -2.17 -0.02 -2.54; Si 2.26 -0.94 -2.62"}}}, "+2": {"mean_from_its_crystal_eV": {"r²SCAN": 1.74, "r²SCAN+rVV10": 1.54, "PBEsol": 2.54}, "mean_from_the_free_atom_eV": {"r²SCAN": -1.48, "r²SCAN+rVV10": -1.91, "PBEsol": -2.01, "HSE06": -1.45, "DD-PBE0": -1.53}, "r²SCAN_lowest_sites": {"cell 1": {"from_its_crystal_eV": 2.24, "charge_correction_in_that_eV": 1.05, "film's_bonds_changed": "none", "neighbours_Å": "N 2.11, N 2.17, N 2.17, N 2.44", "guest's_Bader_charge_e": 1.4, "cell's_moment_μB": 5.0, "guest's_Hirshfeld_moment_μB": 4.52, "lowest_empty_level": {"over_the_film's_valence_edge_eV": 2.08, "share_on_the_guest": 0.81}, "atoms_within_3.6_Å_of_the_guest_xyz": "N -1.64 0.84 -1.01; N 0.41 1.87 1.03; N 0.29 -2.09 0.52; H -1.43 0.39 -1.91; N -1.07 -0.43 2.15; Si 0.31 -1.53 2.20; N 1.66 -0.46 2.31; N 2.40 -1.27 -1.00; Si 1.20 2.66 -0.38; Si 1.43 1.26 2.39; N 0.26 2.44 -1.85; Si 1.91 -2.49 0.04; N 2.60 1.72 -0.72; Si -1.42 2.56 -1.34; H 2.23 -1.40 -1.99; Si -2.63 -1.21 1.65; Si -1.04 -3.27 0.43; H -1.64 -2.95 -0.88; Si -3.37 0.56 -0.74; N -3.35 -1.02 0.03; Si -0.99 2.98 1.56"}, "cell 2": {"from_its_crystal_eV": 2.01, "charge_correction_in_that_eV": 1.02, "film's_bonds_changed": "none", "neighbours_Å": "N 2.20, N 2.34, N 2.36, N 2.37, N 2.58", "guest's_Bader_charge_e": 1.42, "cell's_moment_μB": 5.0, "guest's_Hirshfeld_moment_μB": 4.6, "lowest_empty_level": {"over_the_film's_valence_edge_eV": 2.1, "share_on_the_guest": 0.85}, "atoms_within_3.6_Å_of_the_guest_xyz": "N 1.06 1.88 0.40; N -1.87 -1.22 0.67; N -1.86 0.13 -1.45; N 1.55 0.48 -1.72; H 2.18 -0.05 -1.13; N -1.93 1.30 1.12; Si -2.29 1.57 -0.58; H -1.69 0.31 -2.43; Si -2.41 -1.47 -0.99; Si 1.77 2.16 -1.35; N 2.48 -1.84 -0.33; N -1.15 2.84 -0.84; Si -2.59 -0.11 1.86; Si -0.09 3.25 0.43; Si 1.94 1.77 1.98; Si 1.19 -0.28 -3.23; N 0.68 -1.89 -2.85; N -0.54 -2.32 2.68; Si 1.66 -2.76 -1.60"}, "cell 3": {"from_its_crystal_eV": 1.23, "charge_correction_in_that_eV": 0.67, "film's_bonds_changed": {"broken": {"Si–N": 4}, "made": {"Si–N": 4}}, "neighbours_Å": "N 2.01, N 2.03, N 2.44, N 2.54", "guest's_Bader_charge_e": 1.36, "cell's_moment_μB": 5.0, "guest's_Hirshfeld_moment_μB": 4.48, "highest_filled_level": {"over_the_film's_valence_edge_eV": -0.26, "share_on_the_guest": 0.46}, "lowest_empty_level": {"over_the_film's_valence_edge_eV": 2.33, "share_on_the_guest": 0.65}, "atoms_within_3.6_Å_of_the_guest_xyz": "N -1.54 0.88 -0.94; N 1.42 1.41 -0.33; N 1.31 -2.03 0.37; N 1.40 0.11 2.12; Si 2.45 0.83 0.84; H -1.31 -0.21 -2.59; H -1.03 2.45 1.23; Si -2.93 0.23 -0.24; N -2.60 -1.42 0.18; N -0.74 -2.60 -1.50; Si 1.77 -1.58 2.10; Si 0.03 -3.19 -0.03; Si 2.59 -1.68 -0.83; Si -1.31 2.20 -2.02; Si 1.18 2.99 -0.82; Si -2.01 1.72 2.07; H -1.30 0.86 3.03; N 1.82 -1.67 -2.45; N 3.44 -0.49 0.19; Si 0.09 -1.94 -2.92; N -0.90 -3.09 1.45; N -0.89 -0.63 -3.43"}, "cell 4": {"from_its_crystal_eV": 1.5, "charge_correction_in_that_eV": 0.98, "film's_bonds_changed": "none", "neighbours_Å": "H 1.91, N 2.16, N 2.18, N 2.25, N 2.25", "guest's_Bader_charge_e": 1.37, "cell's_moment_μB": 5.0, "guest's_Hirshfeld_moment_μB": 4.51, "highest_filled_level": {"over_the_film's_valence_edge_eV": -0.75, "share_on_the_guest": 0.33}, "lowest_empty_level": {"over_the_film's_valence_edge_eV": 2.0, "share_on_the_guest": 0.72}, "atoms_within_3.6_Å_of_the_guest_xyz": "H 0.77 -0.57 -1.65; N -1.61 -1.26 0.71; N 1.31 1.75 -0.02; N 0.57 0.54 2.11; N 0.79 -1.92 0.88; H -2.40 -1.25 0.05; Si 0.88 -1.13 2.43; Si -0.69 -2.74 0.50; H 1.71 -2.26 0.63; Si 1.99 1.47 1.58; H -0.93 2.64 1.20; Si 0.19 3.05 0.37; Si 2.17 -0.97 -2.16; Si -0.73 1.21 3.17; N -0.87 -3.15 -1.20; Si -2.53 -1.03 2.25; Si 1.55 2.73 -1.63; N -2.33 0.64 2.66"}}}, "+3": {"mean_from_its_crystal_eV": {"r²SCAN": 4.43, "r²SCAN+rVV10": 4.18, "PBEsol": 4.66}, "mean_from_the_free_atom_eV": {"r²SCAN": 1.21, "r²SCAN+rVV10": 0.72, "PBEsol": 0.11, "HSE06": 1.46, "DD-PBE0": 1.45}, "r²SCAN_lowest_sites": {"cell 1": {"from_its_crystal_eV": 4.85, "charge_correction_in_that_eV": 2.11, "film's_bonds_changed": {"broken": {"N–H": 1}, "made": {"N–H": 1}}, "neighbours_Å": "N 1.91, N 2.01, N 2.12, N 2.14, N 2.23", "guest's_Bader_charge_e": 1.52, "cell's_moment_μB": 4.0, "guest's_Hirshfeld_moment_μB": 3.66, "lowest_empty_level": {"over_the_film's_valence_edge_eV": -0.11, "share_on_the_guest": 0.46}, "atoms_within_3.6_Å_of_the_guest_xyz": "N 0.77 1.33 -1.14; N -0.37 1.65 1.08; N 1.07 -1.15 1.43; N -2.10 -0.28 -0.36; N 1.26 -1.30 -1.31; H 0.36 -1.87 1.54; H 2.10 1.27 0.29; Si 1.49 0.23 -2.25; Si -0.03 2.73 -0.47; Si 2.23 -1.65 0.21; Si -1.91 1.14 2.08; Si -2.65 1.42 -0.55; Si -2.22 -1.21 -1.88; Si 0.94 2.06 2.21; H -1.30 -2.85 -0.59; N -2.01 -0.65 2.43; N -1.22 -2.55 -1.55; N 2.57 1.70 1.11; N -1.67 2.73 -0.96; Si -2.96 -1.25 0.99; Si 0.33 -2.64 -2.16; Si 1.29 -0.64 3.16; N 0.54 0.88 3.38"}, "cell 2": {"from_its_crystal_eV": 4.97, "charge_correction_in_that_eV": 2.17, "film's_bonds_changed": {"broken": {"Si–N": 1}, "made": {"Si–N": 1}}, "neighbours_Å": "N 1.88, N 2.07, N 2.11, N 2.12", "guest's_Bader_charge_e": 1.61, "cell's_moment_μB": 4.0, "guest's_Hirshfeld_moment_μB": 3.8, "lowest_empty_level": {"over_the_film's_valence_edge_eV": -0.47, "share_on_the_guest": 0.48}, "atoms_within_3.6_Å_of_the_guest_xyz": "N -0.66 1.68 0.55; N 0.84 -1.77 -0.64; N 1.12 0.19 1.78; N -0.19 0.60 -2.03; H 2.01 0.43 1.27; H -1.15 0.98 -1.89; H 1.69 -1.39 -1.09; Si 0.38 1.85 1.90; Si 0.69 2.04 -2.46; Si 1.61 -2.77 0.76; Si 0.00 -2.76 -1.94; N 0.74 -2.51 2.23; N 3.13 1.44 0.37; Si -1.63 3.07 0.11; Si 1.49 -1.13 3.01"}, "cell 3": {"from_its_crystal_eV": 3.57, "charge_correction_in_that_eV": 1.67, "film's_bonds_changed": {"broken": {"Si–N": 4}, "made": {"Si–N": 4}}, "neighbours_Å": "N 1.89, N 1.95, N 2.42, N 2.53, N 2.68", "guest's_Bader_charge_e": 1.54, "cell's_moment_μB": 4.0, "guest's_Hirshfeld_moment_μB": 3.8, "lowest_empty_level": {"over_the_film's_valence_edge_eV": -0.47, "share_on_the_guest": 0.45}, "atoms_within_3.6_Å_of_the_guest_xyz": "N -1.36 0.99 -0.85; N 1.35 1.39 -0.21; N 1.40 -1.92 0.45; N -2.19 -1.24 0.31; N 1.48 0.16 2.23; Si -2.78 0.35 -0.12; Si 2.50 0.86 0.95; H -1.23 -0.17 -2.55; N -0.57 -2.52 -1.41; H -0.90 2.52 1.36; Si 0.17 -3.14 0.06; Si 2.71 -1.60 -0.75; Si -1.15 2.32 -1.97; Si 1.88 -1.52 2.20; Si 1.27 3.04 -0.73; Si -1.88 1.81 2.20; Si 0.24 -1.87 -2.85; Si -2.28 -2.34 -1.08; N 1.95 -1.58 -2.37; H -1.20 0.92 3.14; N -0.76 -0.57 -3.35; N -0.75 -3.08 1.55; N 3.53 -0.40 0.28"}, "cell 4": {"from_its_crystal_eV": 4.32, "charge_correction_in_that_eV": 2.15, "film's_bonds_changed": "none", "neighbours_Å": "H 1.77, N 2.01, N 2.04, N 2.16, N 2.19", "guest's_Bader_charge_e": 1.5, "cell's_moment_μB": 4.0, "guest's_Hirshfeld_moment_μB": 3.86, "lowest_empty_level": {"over_the_film's_valence_edge_eV": -0.8, "share_on_the_guest": 0.38}, "atoms_within_3.6_Å_of_the_guest_xyz": "H 0.54 -0.52 -1.61; N 0.38 0.49 1.91; N 1.11 1.71 -0.13; N -1.70 -1.20 0.58; N 0.64 -1.94 0.78; H -2.47 -1.12 -0.10; Si 0.72 -1.18 2.34; Si 1.85 1.47 1.47; H 1.57 -2.28 0.53; Si -0.87 -2.74 0.38; H -1.13 2.59 1.07; Si -0.02 3.03 0.26; Si 2.00 -0.99 -2.25; Si -0.92 1.20 3.03; N 3.18 -0.02 -1.54; Si 1.33 2.75 -1.79; Si -2.68 -1.02 2.12; N -1.06 -3.15 -1.32"}}}}, "charges_with_no_value": {"+4": "In r²SCAN a hole lies in the film, or in a new bond between its anions, in most or all of the cells."}, "doubts": ["Some of these results are doubtful; see the notes after them."], "notes_on_the_results": {"doubts": ["No lower charge than the stablest was tried.", "At charge 0 in cell 4, the guest binds to or undoes a flaw of the cell's own (N with 2 bonds), which may hold some of the charge, and may be rarer in a real film.", "At charge +1 in cell 3, in r²SCAN, r²SCAN+rVV10, PBEsol and HSE06, a hole lies in the film, or in a new bond between its anions.", "At charge +1 in cell 3, in DD-PBE0, much of the spin lies in the film, away from the guest.", "At charge +1 in cell 3, the state in PBEsol has a moment of about 4 μB, but the structure was found with 6.", "At charge +1 in cell 4, the guest binds to or undoes a flaw of the cell's own (N with 2 bonds), which may hold some of the charge, and may be rarer in a real film.", "At charge +1, the cells' sites rank quite differently in PBEsol than in r²SCAN, so the mean there is probably too high, and its levels unsure.", "At charge +2 in cell 4, the guest binds to or undoes a flaw of the cell's own (N with 2 bonds), which may hold some of the charge, and may be rarer in a real film.", "At charge +3 in cell 4, the guest binds to or undoes a flaw of the cell's own (N with 2 bonds), which may hold some of the charge, and may be rarer in a real film."]}, "run_times": ["the guest's starting places, by geometry alone, 4 runs: 26 to 54 s each on 4 vCPUs (Intel Xeon).", "relaxations with a learned potential, and not DFT, 40 runs (133 atoms): 5 to 31 s each on one shared H100.", "relaxations at each charge, in r²SCAN at the searches' cutoff, in our DFT code, 4 runs (133 atoms): 260 to 287 s each on one H100.", "relaxations at each charge, in r²SCAN at the searches' cutoff, in our DFT code, 7 runs (133 atoms): 240 to 1,266 s each on 4 vCPUs (AMD EPYC 9755).", "relaxations of the film with the guest taken out, in r²SCAN at the searches' cutoff, in our DFT code, 5 runs (132 atoms): 176 to 539 s each on 4 vCPUs (AMD EPYC 9755).", "single points in r²SCAN, with the search for lower states, in our DFT code, 5 runs (132 atoms): 42 to 348 s each on 8 vCPUs (AMD EPYC 9755, Intel Xeon 6975P-C).", "single points in r²SCAN, then r²SCAN+rVV10, then PBEsol, with the search for lower states, in our DFT code, 20 runs (132 to 133 atoms): 40 to 419 s each on 8 vCPUs (AMD EPYC, AMD EPYC 9755, Intel Xeon 6975P-C).", "single points in HSE06, then DD-PBE0, with the search for lower states, in our DFT code, 4 runs (132 atoms): 13 to 18 s each on one H200.", "single points in HSE06, then DD-PBE0, with the search for lower states, in our DFT code, 16 runs (133 atoms): 24 to 57 s each on one H100.", "the free atom in r²SCAN, in our DFT code (1 atoms): 28 s on 8 vCPUs (AMD EPYC).", "the free atom in r²SCAN+rVV10, in our DFT code (1 atoms): 37 s on 8 vCPUs (AMD EPYC).", "the free atom in PBEsol, in our DFT code (1 atoms): 21 s on 8 vCPUs (AMD EPYC).", "the free atom in HSE06, in our DFT code (1 atoms): 31 s on 8 vCPUs (AMD EPYC).", "the free atom in DD-PBE0, in our DFT code (1 atoms): 43 s on 8 vCPUs (AMD EPYC).", "the guest's own crystal, relaxed in r²SCAN, in our DFT code (2 atoms): 22 s on 8 vCPUs (AMD EPYC).", "the guest's own crystal, relaxed in r²SCAN+rVV10, in our DFT code (2 atoms): 30 s on 8 vCPUs (AMD EPYC).", "the guest's own crystal, relaxed in PBEsol, in our DFT code (2 atoms): 14 s on 8 vCPUs (AMD EPYC)."]}